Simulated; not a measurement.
{"formula": "Ba2SrCaO4", "space_group": "P2/m", "property": "spin–orbit splittings at the band edges", "method": {"name": "r²SCAN with spin–orbit coupling", "program": "dft", "known_error": "In our tests on 11 semiconductors with no atom heavier than tellurium, r²SCAN's split-off energies were typically 5% under the measured ones (in Carrier and Wei, arXiv:cond-mat/0403409), while its gaps are usually too narrow, and its spin splittings have had only one test against measurement (Sakano et al., arXiv:1205.3005)."}, "notes": ["The bands, and so the gap, were made self-consistent with spin–orbit coupling, with no atom moved.", "The crystal has an inversion, which with time reversal keeps every level twofold, so no band's spins are split.", "Coordinates of k are in the reciprocal axes of the conventional cell.", "The remaining notes are on the crystal's structure and ground state.", "The gap in r²SCAN is typically 20 to 30% too narrow, by our tests."], "structure": {"cell": {"a": 6.422, "b": 3.712, "c": 6.491, "beta": 109.21}, "sites": [["Ba", "1a", 0, 0, 0], ["Ba", "1e", 0.5, 0.5, 0], ["Sr", "1f", 0, 0.5, 0.5], ["Ca", "1g", 0.5, 0, 0.5], ["O", "2m", 0.2499, 0, 0.7283], ["O", "2n", 0.2635, 0.5, 0.2737]], "relaxed_in": "r²SCAN", "starting_structure": "a calculated one from the Alexandria database"}, "values": {"r²SCAN_gap_without_the_coupling_eV": 2.78, "r²SCAN_gap_with_the_coupling_eV": 2.73, "valence_top_at": "zone-boundary point k = (0.5, 0.5, −0.5)", "conduction_bottom_at": "zone-boundary point k = (0.5, 0.5, −0.5)", "valence_spin_splitting_meV": 0, "valence_spin_splitting_coefficient_α_eV_Å": 0, "conduction_spin_splitting_meV": 0, "conduction_spin_splitting_coefficient_α_eV_Å": 0}, "ground_state": {"method": "r²SCAN", "program": "dft", "energy_above_hull_meV_per_atom": 72, "magnetic_order": "none"}, "notes_on_the_results": {"notes": ["Without the coupling, the valence edge at the zone-boundary point k = (0.5, 0.5, −0.5) has three levels within 91 meV. With it, the second pair of levels there lies 62 meV lower than the first, and the third 226 meV lower. The closest fit to one threefold level has a split-off energy of 184 meV. That doesn't count as a value, since without the coupling another level lies only 242 meV beyond them, and may be among those pairs.", "Without the coupling, the conduction edge isn't a threefold level that lies clear of the other bands, so it gets no split-off energy."]}, "run_times": {"this_property": ["r²SCAN+SOC single point with band energies (8 atoms, 54 k-points, with a search for the band edges over many further k-points): 11 s on 16 vCPUs (AMD EPYC)."]}}